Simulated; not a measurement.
{"guest": "Nb", "face": "Rh(110)", "about": "Nb in place of Rh, from the face inwards. That bears on whether it gathers at the face of a growing film of Rh, or is buried in it.", "method": "Plane-wave PAW DFT in VASP 6.6.1, with its usual datasets at 450 eV. rev-vdW-DF2 made the structures, from the proposals of the learned potential PET-MAD. RPBE, BEEF-vdW and r²SCAN+rVV10 are single points on those, with all lengths scaled to each one's own lattice. The face is an ideal one, in a small cell with no other defect, and energies are electronic unless they say otherwise. The slab is Rh48, 9.3 Å thick with its lowest 12 atoms held, in a cell of 0.61 nm² by 22.9 Å. Its k-mesh is 3×3 for structures and 4×4 shifted for energies, which are extrapolated from a Gaussian smearing of 0.2 eV, and have a dipole correction. The slab's runs have no spin, and each state was tested for a magnet from one start in rev-vdW-DF2. Against rev-vdW-DF2's, lengths are +1.2% in RPBE, +1.2% in BEEF-vdW, -0.3% in r²SCAN+rVV10. The guest is counted from solid Nb, and the atom that it replaces from solid Rh.", "search": "One Rh atom was replaced in each of 4 of its planes. At each site, PET-MAD relaxed 32 starts up to 1.5 Å off the site, and DFT the lowest one or two that stayed within 2.4 Å of it and left the other atoms on theirs. Any structure in which whole planes of the film had slid was set aside, even if lower, since these values are for the unfaulted film. The guest may be lower between the atoms, on top of the face, or where a neighbour has filled the site, none of which is sought here, and nor is any barrier.", "known_errors": ["Our check against measurements, mostly quoted ones, had only lone atoms in pure metals, with no halogen and only two on a lattice site. It added the interstitials' zero-point energies. For the deepest H's energy against the enthalpy of solution in the bulk, in 14 cases (H), rev-vdW-DF2 was off by a mean 0.11 eV (24% of their mean size), and by 21% in the changes between them, which met our mark. The first figure is 42% in RPBE, 52% in BEEF-vdW and 23% in r²SCAN+rVV10. For the face's state against the deepest, beside the enthalpy of segregation, in 15 cases (C, S, Si and H), rev-vdW-DF2 was off by a mean 0.29 eV (23% of their mean size), and by 56% in the changes between them, which missed our mark. The first figure is 25% in RPBE, 25% in BEEF-vdW and 30% in r²SCAN+rVV10. Those on a lattice site were off by 0.70 eV (50%) and 0.75 eV (79%), against measurements that we had marked beforehand as weak.", "In random samples, the differences between a case's states and tops moved by a mean 0.01 eV (1% of their mean size) and at most 0.10 eV, in 174 cases, with two more k-points each way in rev-vdW-DF2. Lone atoms' formation energies then moved by a mean 0.01 eV (1% of their mean size) and at most 0.14 eV, in 171 cases. The Bader charges' grid wasn't tested.", "Our DFT code, a second code with its own datasets, differed on the energies between states and tops by a mean 0.02 eV (1% of their mean size) and at most 0.14 eV, in 122 cases, and in r²SCAN+rVV10 by a mean 0.02 eV (1% of their mean size) and at most 0.15 eV, in 122 cases. It didn't repeat the formation energies.", "On lattice sites, a larger slab moved those differences in rev-vdW-DF2 by a mean 0.11 eV (13% of their mean size) and at most 0.53 eV, in 18 cases, and the formation energies by a mean 0.09 eV (5% of their mean size) and at most 0.59 eV, in 20 cases.", "Between the atoms, a larger slab moved those differences in rev-vdW-DF2 by a mean 0.08 eV (4% of their mean size) and at most 0.37 eV, in 9 cases, and the formation energies by a mean 0.05 eV (4% of their mean size) and at most 0.20 eV, in 9 cases.", "With three times the starts, on the same potential, 1 of 119 states and 1 of 15 tops were new or over 0.05 eV lower."], "sites": [{"site_under_the_outermost_atoms_Å": 0.0, "the_guest_lies": "in the site", "formation_energy_eV": {"rev-vdW-DF2": -1.69, "RPBE": -1.54, "BEEF-vdW": -1.49, "r²SCAN+rVV10": -1.86, "range": "0.37 eV, 22% of their mean size", "signs": "agree"}, "energy_over_that_at_5.2_Å_eV": {"rev-vdW-DF2": 0.2, "RPBE": 0.34, "BEEF-vdW": 0.41, "r²SCAN+rVV10": 0.16, "range": "0.25 eV, 90% of their mean size", "signs": "agree"}, "in_rev-vdW-DF2": {"move_off_the_site_Å": 0.0, "height_over_the_clean_face's_outermost_atoms_Å": 0.0, "nearest_neighbours_Å": {"Rh": [2.55, 2.59, 2.59, 2.59, 2.59, 2.69, 2.69]}, "bader_charge_e": 1.22, "largest_move_of_a_film_atom_Å": 0.05, "it_and_its_neighbours_Å": "Nb 0.00 0.00 0.00; Rh 0.00 0.00 -2.56; Rh -1.33 -1.89 -1.16; Rh 1.33 1.89 -1.16; Rh 2.23 -0.63 -1.17; Rh -2.23 0.63 -1.17; Rh 0.90 -2.53 0.04; Rh -0.90 2.53 0.04"}}, {"site_under_the_outermost_atoms_Å": 1.2, "the_guest_lies": "in the site", "formation_energy_eV": {"rev-vdW-DF2": -2.15, "RPBE": -2.1, "BEEF-vdW": -2.09, "r²SCAN+rVV10": -2.33, "range": "0.24 eV, 11% of their mean size", "signs": "agree"}, "energy_over_that_at_5.2_Å_eV": {"rev-vdW-DF2": -0.26, "RPBE": -0.22, "BEEF-vdW": -0.19, "r²SCAN+rVV10": -0.31, "range": "0.12 eV, 49% of their mean size", "signs": "agree"}, "in_rev-vdW-DF2": {"move_off_the_site_Å": 0.1, "height_over_the_clean_face's_outermost_atoms_Å": -1.1, "nearest_neighbours_Å": {"Rh": [2.6, 2.6, 2.61, 2.61, 2.68, 2.68, 2.76, 2.76, 2.76, 2.76, 2.81]}, "bader_charge_e": 1.38, "largest_move_of_a_film_atom_Å": 0.05, "it_and_its_neighbours_Å": "Nb 0.00 0.00 -1.10; Rh -1.36 -1.89 0.05; Rh 1.36 1.89 0.05; Rh 2.26 -0.62 0.04; Rh -2.26 0.62 0.04; Rh 0.90 -2.53 -1.20; Rh -0.90 2.53 -1.20; Rh -1.35 -1.90 -2.57; Rh 1.35 1.90 -2.57; Rh 2.25 -0.63 -2.57; Rh -2.25 0.63 -2.57; Rh 0.00 0.00 -3.91"}}, {"site_under_the_outermost_atoms_Å": 4.0, "the_guest_lies": "in the site", "formation_energy_eV": {"rev-vdW-DF2": -2.0, "RPBE": -1.99, "BEEF-vdW": -2.0, "r²SCAN+rVV10": -2.15, "range": "0.16 eV, 8% of their mean size", "signs": "agree"}, "energy_over_that_at_5.2_Å_eV": {"rev-vdW-DF2": -0.11, "RPBE": -0.11, "BEEF-vdW": -0.09, "r²SCAN+rVV10": -0.12, "range": "0.03 eV, 28% of their mean size", "signs": "agree"}, "in_rev-vdW-DF2": {"move_off_the_site_Å": 0.06, "height_over_the_clean_face's_outermost_atoms_Å": -3.89, "nearest_neighbours_Å": {"Rh": [2.67, 2.67, 2.68, 2.68, 2.68, 2.68, 2.69, 2.69, 2.7, 2.7, 2.71, 2.71]}, "bader_charge_e": 1.41, "largest_move_of_a_film_atom_Å": 0.09, "it_and_its_neighbours_Å": "Nb 0.00 0.00 -3.89; Rh -0.89 2.52 -3.93; Rh 0.89 -2.52 -3.93; Rh -1.34 -1.90 -5.22; Rh 1.34 1.90 -5.22; Rh 2.24 -0.63 -5.22; Rh -2.24 0.63 -5.22; Rh 1.35 1.91 -2.57; Rh -1.35 -1.91 -2.57; Rh 2.26 -0.63 -2.57; Rh -2.26 0.63 -2.57; Rh 0.00 0.00 -6.60; Rh 0.00 0.00 -1.18"}}, {"site_under_the_outermost_atoms_Å": 5.2, "the_guest_lies": "in the site", "formation_energy_eV": {"rev-vdW-DF2": -1.89, "RPBE": -1.88, "BEEF-vdW": -1.9, "r²SCAN+rVV10": -2.02, "range": "0.14 eV, 7% of their mean size", "signs": "agree"}, "in_rev-vdW-DF2": {"move_off_the_site_Å": 0.01, "height_over_the_clean_face's_outermost_atoms_Å": -5.24, "nearest_neighbours_Å": {"Rh": [2.67, 2.67, 2.67, 2.67, 2.67, 2.67, 2.68, 2.68, 2.71, 2.71, 2.71, 2.71]}, "bader_charge_e": 1.4, "largest_move_of_a_film_atom_Å": 0.07, "it_and_its_neighbours_Å": "Nb 0.00 0.00 -5.24; Rh -1.34 -1.90 -3.93; Rh 1.34 1.90 -3.93; Rh -0.89 2.52 -5.22; Rh 0.89 -2.52 -5.22; Rh -2.24 0.63 -3.93; Rh 2.24 -0.63 -3.93; Rh 0.00 0.00 -7.92; Rh 0.00 0.00 -2.56; Rh 1.35 1.91 -6.62; Rh -1.35 -1.91 -6.62; Rh -2.25 0.63 -6.62; Rh 2.25 -0.63 -6.62"}}], "run_times": ["rev-vdW-DF2 single points on a crystal at several volumes in VASP, 2 runs (1 atoms): 361 to 382 s each on 16 vCPUs (AMD EPYC).", "RPBE single points on a crystal at several volumes in VASP, 2 runs (1 atoms): 25 to 28 s each on 16 vCPUs (Intel Xeon).", "BEEF-vdW single points on a crystal at several volumes in VASP, 2 runs (1 atoms): 242 to 380 s each on 16 vCPUs (AMD EPYC, Intel Xeon).", "r²SCAN+rVV10 single points on a crystal at several volumes in VASP, 2 runs (1 atoms): 82 to 96 s each on 16 vCPUs (AMD EPYC).", "a search with the learned potential PET-MAD, 5 runs (48 atoms): 32 to 74 s each on 16 vCPUs (AMD EPYC, Intel Xeon).", "rev-vdW-DF2 relaxation of a slab in VASP, with the learned potential PET-MAD choosing the steps, 6 runs (48 atoms): 790 to 1,346 s each on 16 vCPUs (AMD EPYC, Intel Xeon).", "rev-vdW-DF2 single point on a slab in VASP, with Bader's charges by critic2, 5 runs (48 atoms): 716 to 773 s each on 16 vCPUs (AMD EPYC, Intel Xeon).", "RPBE, BEEF-vdW and r²SCAN+rVV10 single points on a slab in VASP, 5 runs (48 atoms): 1,880 to 3,922 s each on 16 vCPUs (AMD EPYC, Intel Xeon).", "rev-vdW-DF2 test for spin in VASP, 5 runs (48 atoms): 6,474 to 15,415 s each on 16 vCPUs (AMD EPYC, Intel Xeon)."]}